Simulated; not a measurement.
{"formula": "ZrTi3Pd2", "space_group": "P4mm", "property": "electric field gradients and quadrupole couplings", "method": {"name": "r²SCAN", "program": "our DFT code", "known_error": "In our tests on 74 crystals, 83 quadrupole couplings of various elements lay typically 10% from the measured ones, and within 25% four times in five, though small ones can be far off."}, "notes": ["The gradients are for atoms at rest. Vzz is the tensor's principal value of largest size. A coupling is the size of eQVzz/h, for the isotope's tabulated quadrupole moment Q (Stone, IAEA, INDC(NDS)-0833, 2021). A site's number counts its element's sites in the structure's order."], "caution": "Some of these results are doubtful; see the notes after them.", "structure": {"cell": {"a": 3.12, "c": 10.466}, "sites": [["Zr", "1a", 0, 0, 0], ["Ti", "1a", 0, 0, 0.339], ["Ti", "1b", 0.5, 0.5, 0.5028], ["Ti", "1b", 0.5, 0.5, 0.8104], ["Pd", "1a", 0, 0, 0.6577], ["Pd", "1b", 0.5, 0.5, 0.1927]], "relaxed_in": "r²SCAN", "starting_structure": "a calculated one from the Open Quantum Materials Database"}, "values": {"sites": {"Zr": {"Vzz_1e21_V_per_m2": -1.8, "asymmetry": 0.0, "isotope": "91Zr", "quadrupole_coupling_size_MHz": 7.66, "highest_NQR_line_MHz": 2.3}, "Ti1": {"Vzz_1e21_V_per_m2": 1.86, "asymmetry": 0.0, "Vzz_axis": "along c", "isotope": "49Ti", "quadrupole_coupling_size_MHz": 11.1, "highest_NQR_line_MHz": 2.38}, "Ti2": {"Vzz_1e21_V_per_m2": 1.81, "asymmetry": 0.0, "Vzz_axis": "along c", "isotope": "49Ti", "quadrupole_coupling_size_MHz": 10.8, "highest_NQR_line_MHz": 2.31}, "Ti3": {"Vzz_1e21_V_per_m2": 0.91, "asymmetry": 0.0, "Vzz_axis": "along c", "isotope": "49Ti", "quadrupole_coupling_size_MHz": 5.43, "highest_NQR_line_MHz": 1.16}, "Pd1": {"Vzz_1e21_V_per_m2": -7.41, "asymmetry": 0.0, "isotope": "105Pd", "quadrupole_coupling_size_MHz": 118, "highest_NQR_line_MHz": 35.5}, "Pd2": {"Vzz_1e21_V_per_m2": -7.6, "asymmetry": 0.0, "isotope": "105Pd", "quadrupole_coupling_size_MHz": 121, "highest_NQR_line_MHz": 36.4}}}, "ground_state": {"method": "r²SCAN", "program": "our DFT code", "energy_above_hull_meV_per_atom": 14, "magnetic_order": "none"}, "notes_on_the_results": {"notes": ["The gradient at Pd1 and Pd2 is what is left of large parts that cancel. In our repeats of gradients over 0.3 × 10²¹ V/m² that passed our other checks, our DFT code's and VASP's sizes differed by over a quarter at 3 of 36 sites of Pd and 12 of 55 of Pt.", "At Zr, Pd1 and Pd2, a coarser mesh of k-points may change the gradient by up to a quarter, or by 0.04 × 10²¹ V/m² where it is small."]}, "run_times": {"this_property": ["Our DFT code, r²SCAN single point with electric field gradients (6 atoms, 3,920 k-points): 20 s on 16 vCPUs (AMD EPYC).", "Our DFT code, r²SCAN single point with electric field gradients (6 atoms, 1,800 k-points): 33 s on 4 vCPUs (AMD EPYC).", "Together these used 7.5 vCPU-minutes."]}}